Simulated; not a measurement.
{"formula": "InSb4F13", "space_group": "I-4", "property": "second-order optical susceptibility", "method": {"name": "r²SCAN perturbation theory to third order, for the electrons at low frequency with the ions held", "program": "The DFT code, with our own scripts for the figures over directions", "known_error": "In our tests on 17 crystals with gaps over 1.5 eV in r²SCAN, a main entry was typically 15% from the one measured with infrared light and at worst 3 times it, in NaNO₂, and small entries were far rougher."}, "notes": ["The response has local fields but no excitons, and keeps r²SCAN's own gap, which is about 4.4 eV on its k-mesh, though a mesh can miss the band edges.", "d is half of χ⁽²⁾, in Voigt's notation with x, y and z along a, b and c. Symmetry, and Kleinman's at low frequency, gives the entries that aren't listed, and all change sign in the inverted crystal.", "A powder's d is Kurtz and Perry's root mean square over orientations, which ignores phase matching. The largest d is a size, without its sign.", "Miller's ratio is the powder's d over the cube of the mean linear susceptibility.", "The values leave out spin–orbit coupling.", "The remaining notes are on the crystal's structure and ground state.", "The gap of a halide in r²SCAN is typically 25 to 35% too narrow, by our tests."], "caution": "Some of these results are doubtful; see the notes after them.", "values": {"powder_d_pm_per_V": 0.11, "largest_d_with_pump_and_harmonic_polarised_alike_pm_per_V": 0.15, "light_polarised_for_that_d": "at θ = 55° from z and φ = 5° from x", "d_pm_per_V": {"d31": 0.13, "d14": 0.02}, "refractive_indices_for_light_polarised": {"across c": 1.681, "along c": 1.713}, "miller_ratio_pm_per_V": 0.017}, "structure": {"cell": {"a": 9.563, "c": 6.526}, "sites": [["In", "2a", 0, 0, 0], ["Sb", "8g", 0.0228, 0.2999, 0.4968], ["F", "2c", 0, 0.5, 0.25], ["F", "8g", 0.0715, 0.8494, 0.6578], ["F", "8g", 0.082, 0.3686, 0.9022], ["F", "8g", 0.0996, 0.7658, 0.2787]], "relaxed_in": "r²SCAN", "starting_structure": "a guess, made by putting other elements into another crystal's structure, and relaxing or resizing it with learned potentials"}, "ground_state": {"method": "r²SCAN", "program": "dft", "energy_above_hull_meV_per_atom": 44, "magnetic_order": "none"}, "notes_on_the_results": {"notes": ["A polar vibration, at 15 cm⁻¹, is too near zero to tell whether the crystal would distort."]}, "run_times": {"this_property": ["r²SCAN DFPT Raman tensors and χ⁽²⁾ with their ground state (18 atoms, 3×3×3 k-mesh, further k-points of its own for the field's response): 29 s on 16 vCPUs (AMD EPYC)."]}}